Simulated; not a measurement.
{"property": "how strain changes a hop's barrier", "host": "fluorite-type CaF2", "formula": "CaF2", "defect": "an interstitial As", "symbol": "As_i", "method": "Plane-wave PAW DFT in our DFT code, in a supercell of 120 sites with one k-point away from Γ, Gaussian smearing of 0.01 eV and no symmetry, at 0 K and without vibrations, dispersion or spin–orbit coupling. The starts are the lowest form and the highest saddle of the lowest path for long-range travel that a search with elastic bands had found in r²SCAN, without strain and with an older build. r²SCAN relaxed the atoms to 0.005 eV/Å without strain, and to 0.01 at each strain of the series. The saddle, to twice those forces, came from a minimum-mode search that tested its curvature and order once but not its ends, and was mostly followed by relaxations across that mode and our own Newton steps along it. HSE06, PBEsol and DD-r²SCAN each moved the atoms again, without strain. Each method has its own lattice and elastic constants, and its cutoff's middle is 570 eV in r²SCAN, 510 eV in HSE06, 510 eV in PBEsol and 570 eV in DD-r²SCAN. DD-r²SCAN is a dielectric-dependent global hybrid on r²SCAN, whose 45.6% of exact exchange is the inverse of r²SCAN's optical permittivity. Each relaxed cell was searched for lower electronic states. A strained one starts from the unstrained structure and magnetic order, so another form may come lower under strain. Dipoles come from the stress less the perfect supercell's, averaged over the defect's own symmetry. Charged formation energies have Kumagai and Oba's correction, with r²SCAN's static permittivity and its slope in the strain. Their dipoles take the band edge's own slope, in place of the program's estimated offset. A barrier is a plain difference of energies.", "known_error": "This kind missed its check against measurements. The main methods missed five measured migration volumes, all small, by 93% of their mean size on average. Only one was in a host with a gap, germanium, where r²SCAN has the right sign but over twice the size. No saddle's anisotropy was checked. A migration volume can depend on the supercell's size, mostly in oxides and Ge. In r²SCAN a larger supercell changed 13 of 77 migration volumes by over 10% and 0.5 Å³, with a median of 19% among those. Ten of them were among the 32 in oxides, and two among the five in Ge.", "definitions": "Strain and stress are positive in tension. The conventional cell's a lies along x and its b in the plane of x and y, and tensors are listed as xx, yy, zz, yz, xz and xy. The elastic dipole is minus the formation energy's slope in the strain, with the atoms' chemical potentials fixed. The relaxation volume is that energy's slope in the pressure, where 1 Å³ is 6.24 meV/GPa. It's the crystal's change of volume at a fixed number of sites. An atom's listed neighbours are only its nearest, and may leave out bonds that are over about a tenth longer. A charged defect's values depend on where its electrons go, and have the Fermi level tied to the valence band's top unless they name the conduction band. Where a strain splits either edge, dipoles and slopes take its mean. The barrier is the saddle's energy over the lowest form's, which needn't lie beside it, and leaves out the defect's formation. The migration dipole is the saddle's less the mean over the lowest form's orientations, and a positive migration volume means that pressure raises the barrier. Under biaxial strain the crystal is a film on the named plane with a free face, and under uniaxial stress a bar along the named direction with free sides, both by linear elasticity. Slopes are for the printed orientation under each equivalent plane or direction. The series takes at each sign the one that lowers the energy most, as if the defect could turn, and does so for the form and the saddle separately, so it gives the easiest copy of this hop, which needn't be enough for long-range travel. The barrier's slopes hold only while a strain splits the lowest form's orientations by less than kT.", "notes": ["The search for this path had a higher r²SCAN barrier in a larger supercell, so the barrier here, and any rate from it, probably depends on the cell's size.", "Another form lay within 0.15 eV of the lowest, and could fall below it under strain.", "This charge needn't be the stable one at a given Fermi level.", "Without strain, one such path runs only within one plane, or any equivalent one, and the search found none as low that spreads further.", "HSE06 has no value for the lowest form, since an atom moved 0.37 Å from r²SCAN's structure.", "At a volume change of +1.5% in r²SCAN, the lowest form may have changed its form, as an atom moved 0.41 Å.", "At a uniaxial strain of +1% in r²SCAN, the saddle may have changed its form, as an atom moved 0.44 Å.", "The series has no value for the saddle at a biaxial strain of +1% and a biaxial strain of +2%, since its run didn't finish."], "host_crystal": {"space_group": "Fm-3m", "a_b_c_Å": {"r²SCAN": [5.438, 5.438, 5.438], "HSE06": [5.468, 5.468, 5.468], "PBEsol": [5.42, 5.42, 5.42], "DD-r²SCAN": [5.404, 5.404, 5.404]}, "volume_per_atom_Å3": {"r²SCAN": 13.4, "HSE06": 13.62, "PBEsol": 13.27, "DD-r²SCAN": 13.15}, "bulk_modulus_GPa": {"r²SCAN": 89, "HSE06": 83, "PBEsol": 86, "DD-r²SCAN": 95}, "elastic_constants_in_r²SCAN_GPa": {"C11": 172, "C12": 48, "C44": 35}, "band_gap_eV": {"r²SCAN": 8.03, "HSE06": 9.34, "PBEsol": 7.24, "DD-r²SCAN": 12.89}, "gap_under_pressure_meV_per_GPa": {"r²SCAN": 67.1, "HSE06": 76.0, "PBEsol": 67.5, "DD-r²SCAN": 70.9}}, "lowest_form": {"charge": -1, "net_spin_μB": 0, "structure_in_r²SCAN": {"point_group_within_0.1_Å": "1", "in_words": "One As has 1 F at 2.07 Å, 1 F at 2.29 Å, 2 Ca at 2.52 to 2.59 Å and 2 Ca at 2.92 to 2.94 Å, and lies 0.90 Å from a site of F, which in the perfect crystal has 4 neighbours at a mean 2.35 Å. One F lies between the sites, with 1 As at 2.07 Å, 2 Ca at 2.33 to 2.34 Å and 1 F at 2.42 Å. The host's other largest moves are F by 0.75 Å, Ca by 0.70 Å, F by 0.50 Å and Ca by 0.47 Å.", "nearest_atoms_Å": ["F 0.40 0.87 0.39", "As -0.40 -0.87 -0.39", "F -0.95 -3.01 -1.00", "Ca -1.84 1.38 0.79", "Ca 0.88 1.33 -1.85", "F -0.54 2.86 -0.61", "F -0.20 -0.16 2.58", "Ca 1.41 -1.32 1.31", "Ca -2.14 -1.39 -2.24"]}, "Bader_charges_and_volumes_in_r²SCAN": "As -0.58 e and 27.9 Å³; F -0.78 e and 11.4 Å³; the perfect host's Ca +1.69 e and 11.3 Å³; the perfect host's F -0.85 e and 14.4 Å³", "elastic_dipole_eV": {"r²SCAN": [23.7, 15.2, 23.8, -1.3, 7.9, -1.7], "PBEsol": [22.8, 15.1, 22.3, -0.9, 7.5, -1.9], "DD-r²SCAN": [25.2, 15.7, 25.2, -1.6, 8.9, -1.6]}, "relaxation_volume_Å3": {"r²SCAN": 37.4, "PBEsol": 37.2, "DD-r²SCAN": 37.3}, "relaxation_volume_with_the_Fermi_level_at_the_conduction_band_Å3": {"r²SCAN": 26.6, "PBEsol": 26.4, "DD-r²SCAN": 26.0}}, "saddle": {"charge": -1, "net_spin_μB": 0, "structure_in_r²SCAN": {"point_group_within_0.1_Å": "1", "in_words": "One As has 1 F at 1.98 Å and 3 Ca at 2.56 to 2.74 Å, and lies 0.74 Å from a site of F, which in the perfect crystal has 4 neighbours at a mean 2.35 Å. One F lies between the sites, with 1 As at 1.98 Å and 1 Ca at 2.46 Å. One F lies between the sites, with 3 Ca at 2.20 to 2.24 Å and 3 F at 2.41 to 2.51 Å. A site of F, which in the perfect crystal has 4 neighbours at a mean 2.35 Å, is empty, with 3 Ca at 2.25 to 2.49 Å and 1 Ca at 2.82 Å from its middle. The host's other largest moves are Ca by 0.72 Å, F by 0.43 Å, F by 0.38 Å and F by 0.36 Å.", "nearest_atoms_Å": ["F -0.88 -0.74 0.69", "As 0.12 0.80 1.43", "F 0.71 -0.39 -1.41", "Ca -1.26 -1.10 -2.05", "Ca 1.38 1.62 -1.99", "Ca 1.50 -1.30 0.47", "F -0.05 0.39 -3.56", "F 0.07 -2.72 -0.75", "F 3.00 0.24 -0.60", "Ca -1.96 1.92 0.45", "F 0.28 3.23 2.24", "Ca 1.58 1.73 3.55", "F 3.04 0.43 2.22", "F -2.96 3.28 -0.93"]}, "Bader_charges_and_volumes_in_r²SCAN": "As -0.60 e and 28.5 Å³; F -0.76 e and 11.6 Å³; F -0.83 e and 12.8 Å³", "elastic_dipole_eV": {"r²SCAN": [24.1, 20.9, 19.4, 0.3, 4.9, -4.2], "HSE06": [22.5, 22.5, 19.1, 1.1, 3.4, -4.7], "PBEsol": [20.8, 22.2, 16.5, 1.3, 2.9, -5.3], "DD-r²SCAN": [26.0, 21.1, 22.3, 0.1, 5.8, -4.0]}, "relaxation_volume_Å3": {"r²SCAN": 38.4, "HSE06": 41.1, "PBEsol": 36.7, "DD-r²SCAN": 39.2}, "relaxation_volume_with_the_Fermi_level_at_the_conduction_band_Å3": {"r²SCAN": 27.7, "HSE06": 28.9, "PBEsol": 25.9, "DD-r²SCAN": 27.9}}, "hop": {"largest_moves_between_its_ends": "As by (-1.1, 1.1, 0.0) Å", "barrier_eV": {"r²SCAN": 0.11, "PBEsol": 0.15, "DD-r²SCAN": 0.1}, "migration_dipole_eV": {"r²SCAN": [3.2, 0.0, -1.5, 0.3, 4.9, -4.2], "PBEsol": [0.7, 2.1, -3.6, 1.3, 2.9, -5.3], "DD-r²SCAN": [4.0, -0.9, 0.3, 0.1, 5.8, -4.0]}, "migration_volume_Å3": {"r²SCAN": 1.0, "PBEsol": -0.5, "DD-r²SCAN": 1.9}, "slopes_of_the_barrier": {"meV_per_%_of_biaxial_strain": {"(0 0 1)": {"r²SCAN": -41, "PBEsol": -49, "DD-r²SCAN": -29}, "(0 1 0)": {"r²SCAN": -17, "PBEsol": 41, "DD-r²SCAN": -48}, "(1 0 0)": {"r²SCAN": 33, "PBEsol": 19, "DD-r²SCAN": 29}}, "meV_per_%_of_strain_under_uniaxial_stress": {"[1 1 0]": {"r²SCAN": 52, "PBEsol": 66, "DD-r²SCAN": 49}, "[1 -1 0]": {"r²SCAN": -73, "PBEsol": -91, "DD-r²SCAN": -65}, "[1 0 -1]": {"r²SCAN": 68, "PBEsol": 54, "DD-r²SCAN": 70}, "[0 1 1]": {"r²SCAN": 5, "PBEsol": -15, "DD-r²SCAN": 7}, "[1 0 1]": {"r²SCAN": -77, "PBEsol": -33, "DD-r²SCAN": -97}, "[0 1 -1]": {"r²SCAN": 13, "PBEsol": 25, "DD-r²SCAN": 9}}}, "classical_rates_with_an_assumed_prefactor_of_1e13_per_s": {"at_400_°C": "A method's barrier is under 3 kT, so such a rate doesn't apply."}}, "agreement_of_the_methods": "Each of the defect's volumes and slopes has 3 to 4 methods. Of the 14 that aren't close to zero, they differ on the sign of 3 (the migration volume, the biaxial slope for the barrier on (0 1 0) and the uniaxial slope for the barrier on [0 1 1]), and their range is a median 34% of the largest size. With r²SCAN in VASP at 600 eV, on the same lattice, elastic constants and k-points, the migration volume is 1.0 Å³ against 1.0, which differs by 0% of the host's volume per atom. Its dipole's components change by up to 0.0 eV and its principal values by 0.0, of at most 7.9.", "series_in_r²SCAN": {"hydrostatic_pressure": {"volume_change_%": [-1.5, 0.0, 1.5], "pressure_GPa": [1.39, 0.0, -1.29], "lowest_form": {"mean_distance_from_As_to_its_2_nearest_F_Å": [2.171, 2.181, 2.235]}, "saddle": {"mean_distance_from_As_to_its_1_nearest_F_Å": [1.988, 1.98, 1.975]}, "barrier_eV": [0.119, 0.111, 0.108]}, "biaxial_strain_on_(0 0 1)_unless_another_is_named": {"strain_%": [-2.0, -1.0, 0.0, 1.0, 2.0], "stress_GPa": [-4.1, -1.99, 0.0, 1.87, 3.64], "volume_change_per_unit_strain": 1.44, "lowest_form": {"plane": ["(0 0 1)", "(0 0 1)", null, "(0 1 0)", "(0 1 0)"], "mean_distance_from_As_to_its_2_nearest_F_Å": [2.159, 2.167, 2.181, 2.175, 2.17]}, "saddle": {"plane": ["(1 0 0)", "(1 0 0)", null, null, null], "mean_distance_from_As_to_its_1_nearest_F_Å": [2.029, 2.004, 1.98, null, null]}, "barrier_eV": [0.106, 0.116, 0.111, null, null]}, "uniaxial_stress_along_[1 1 0]_unless_another_is_named": {"strain_%": [-1.0, 0.0, 1.0], "stress_GPa": [-1.04, 0.0, 1.02], "volume_change_per_unit_strain": 0.38, "lowest_form": {"direction": ["[1 0 -1]", null, "[1 0 1]"], "mean_distance_from_As_to_its_2_nearest_F_Å": [2.176, 2.181, 2.174]}, "saddle": {"direction": ["[1 0 -1]", null, "[1 0 1]"], "mean_distance_from_As_to_its_1_nearest_F_Å": [1.997, 1.98, 1.954]}, "barrier_eV": [0.133, 0.111, 0.216]}}, "run_times": ["r²SCAN relaxation and search for lower states of the perfect supercell, in our DFT code (120 atoms): 142 s on 8 vCPUs (AMD EPYC).", "r²SCAN relaxation and search for lower states, in our DFT code (121 atoms): 177 s on 8 vCPUs (AMD EPYC).", "r²SCAN relaxations and searches for lower states under strain of the perfect supercell, in our DFT code, 6 runs (120 atoms): 189 to 493 s each on 8 vCPUs (AMD EPYC, Intel Xeon).", "r²SCAN relaxations and searches for lower states under strain, in our DFT code (121 atoms): 3,069 s on 8 vCPUs (Intel Xeon).", "r²SCAN saddle search and search for lower states, in our DFT code (121 atoms): 1,779 s on 8 vCPUs (Intel Xeon).", "r²SCAN saddle searches and searches for lower states under strain, in our DFT code (121 atoms): 3,845 s on 8 vCPUs (Intel Xeon).", "HSE06 relaxation and search for lower states of the perfect supercell, in our DFT code (120 atoms): 22 s on one H200.", "HSE06 relaxation and search for lower states, in our DFT code (121 atoms): 29 s on one H100.", "HSE06 saddle search and search for lower states, in our DFT code (121 atoms): 34 s on one H100.", "PBEsol relaxation and search for lower states of the perfect supercell, in our DFT code (120 atoms): 75 s on 8 vCPUs (AMD EPYC).", "PBEsol relaxation and search for lower states, in our DFT code (121 atoms): 161 s on 8 vCPUs (Intel Xeon).", "PBEsol saddle search and search for lower states, in our DFT code (121 atoms): 750 s on 8 vCPUs (Intel Xeon).", "DD-r²SCAN relaxation and search for lower states of the perfect supercell, in our DFT code (120 atoms): 37 s on one H200.", "DD-r²SCAN relaxation and search for lower states, in our DFT code (121 atoms): 46 s on one H100.", "DD-r²SCAN saddle search and search for lower states, in our DFT code (121 atoms): 53 s on one H100."]}